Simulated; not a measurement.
{"reaction": "Fe(guan)2 → Fe(guan) + guan", "what": "Loss of guan from bis(N,N'-diisopropyl-2-dimethylamidoguanidinato)iron as a radical, in the gas", "ligands": {"guan": "N,N'-diisopropyl-2-dimethylamidoguanidinato"}, "about": "Each species is calculated as one uncharged molecule in vacuum, in its lowest form found, whatever its form in a real solid, liquid or vapour. Molecules are chosen to fill series, and some have never been made.", "series": ["Loss of guan from M(guan)2 as a radical, in the gas", "Loss of X from FeX2 as a radical, in the gas"], "method": {"program": "The DFT code, in Gaussian basis sets, with all electrons and scalar relativity (X2C).", "structures": "Shapes, conformers and spins were searched with the learned potential OrbMol-v2. The lowest few of each spin were then relaxed in PBE0-D3(BJ), which also gave the harmonic vibrations. That used x2c-TZVPPall on C and H, and the energies' basis on other atoms.", "energies": "Single points on those structures, each with a search for lower electronic states, in x2c-TZVPPall (quadruple zeta from K on) with added diffuse functions, and with no counterpoise correction. Open shells are unrestricted, and so is a singlet where that lowers it. Each species has the spin that is lowest in ωB97M-V, which is the main method. ωB97M(2) is a double hybrid. Its second-order term can fail badly for a partly filled d shell, above all in the first row.", "thermal_terms": "An ideal gas at 1 bar, of rigid rotors with PBE0-D3(BJ)'s unscaled harmonic vibrations. The entropy of modes under about 100 cm⁻¹ is damped by Grimme's formula. Only one conformer counts, so entropies and free energies of floppy molecules are rough. All the methods share these terms, and the spin–orbit shift.", "charges_and_bond_orders": "Intrinsic charges and spin populations come from the DFT code's own form of intrinsic atomic orbitals, and bond orders are Wiberg–Mayer indices in similar orbitals.", "spin_orbit_coupling": "Only degenerate radicals' first-order lowering is counted, from their PBE0 orbitals, or for a free atom from the DFT code's built-in PBE atom."}, "check_against_measurements": "This reaction counts as unchecked, as the check had too few cases like it. On 30 measured transition metals' bond enthalpies (nearly all to F, Cl or methyl, and none of them to Zr or Hf), ωB97M-V is off by a mean of 18 kJ/mol (4.8%), and passes the marks that were set beforehand.", "check_of_the_search": "Of 139 random reactions that were searched again, with 2.5 times the effort and other random starts, 0 of 263 species and 2 of 32 saddles came out over 4 kJ/mol lower. The largest fall in a barrier was 41 kJ/mol (13%). The reaction enthalpies moved by a mean of 0.1 kJ/mol (0.04%). That leaves out 1 whose repeat hadn't ended.", "doubts": ["Some of these results are doubtful; see the notes after them."], "products_less_reactants": {"enthalpy_at_298_K_kJ_per_mol": {"ωB97M-V": 428.8, "PBE0-D3(BJ)": 402.5, "r²SCAN-D4": 395.9, "ωB97M(2)": 418.8}, "agreement": "The 4 values agree on its sign. They span 33 kJ/mol, or 8% of ωB97M-V's.", "its_parts_kJ_per_mol": {"ωB97M-V electronic energy": 437.3, "spin–orbit shift": 0.0, "PBE0-D3(BJ) zero-point energy": -7.7, "heating to 298 K": -0.8}, "PBE0-D3(BJ)_entropy_at_298_K_J_per_mol_K": 219, "ωB97M-V_Gibbs_energy_at_1_bar_kJ_per_mol": {"298 K": 363, "500 K": 316, "700 K": 269}, "D3(BJ)_dispersion's_part_of_PBE0's_value_kJ_per_mol": 36.0}, "the_broken_bond_in_PBE0-D3(BJ)": {"ligand": "guan", "binds": "by 2 of its 2 possible donor atoms", "distances_Å": {"Fe–N": [2.039, 2.048]}, "sum_of_those_bonds'_orders": 0.68, "ligand's_intrinsic_charge_e": -0.61, "ligand's_Bader_charge_e": -0.64, "electronic_energy_to_part_the_unrelaxed_fragments_kJ_per_mol": 479, "their_relaxation_afterwards_kJ_per_mol": {"the rest": -1, "the ligand": -68}}, "ceilings_on_the_rate": {"method": "A rough ceiling, as no path was searched: the equilibrium constant, times the rate at which the two products would rejoin if every collision of hard spheres 5 Å across did so, and at most kT/h. A barrier to rejoining, a change of spin or the need to line up makes the real rate lower, perhaps by powers of ten. It's the forward rate alone, in the high-pressure limit, so a small molecule at a reactor's pressure can be far slower, and a surface far faster. The rates aren't checked against measurements, and an error of 10 kJ/mol changes one 8-fold at 300 °C. The methods share their entropies, whose error can be tenfold too, and isn't in the spread.", "200 °C": {"log10_of_the_rate_per_s": {"ωB97M-V": -26.0, "PBE0-D3(BJ)": -23.1, "r²SCAN-D4": -22.4, "ωB97M(2)": -24.9}, "spread_across_methods_in_powers_of_ten": 3.6, "in_ωB97M-V": {"set_by": "the products' parting", "ΔH_kJ_per_mol": 427, "log10_of_the_prefactor_of_exp(−ΔH/RT)_per_s": 21.1}}, "300 °C": {"log10_of_the_rate_per_s": {"ωB97M-V": -17.7, "PBE0-D3(BJ)": -15.3, "r²SCAN-D4": -14.7, "ωB97M(2)": -16.8}, "spread_across_methods_in_powers_of_ten": 3.0, "in_ωB97M-V": {"set_by": "the products' parting", "ΔH_kJ_per_mol": 426, "log10_of_the_prefactor_of_exp(−ΔH/RT)_per_s": 21.1}}, "400 °C": {"log10_of_the_rate_per_s": {"ωB97M-V": -11.9, "PBE0-D3(BJ)": -9.8, "r²SCAN-D4": -9.3, "ωB97M(2)": -11.1}, "spread_across_methods_in_powers_of_ten": 2.6, "in_ωB97M-V": {"set_by": "the products' parting", "ΔH_kJ_per_mol": 424, "log10_of_the_prefactor_of_exp(−ΔH/RT)_per_s": 21.1}}}, "species": [{"species": "Fe(guan)2", "name": "bis(N,N'-diisopropyl-2-dimethylamidoguanidinato)iron", "formula": "C18H40FeN6", "spin": "quintet", "⟨S²⟩_in_ωB97M-V": 6.018, "spins_tried": ["singlet", "triplet", "quintet"], "electronic_energies_of_other_low_spins_over_this_one_kJ_per_mol": {"triplet": {"ωB97M-V": 24.3, "PBE0-D3(BJ)": 39.5, "r²SCAN-D4": 21.7, "ωB97M(2)": -0.6}}, "starts_relaxed": {"by the learned potential": 154, "by DFT, until clearly higher": 6}, "in_PBE0-D3(BJ)": {"bonds_to_the_centre": [{"ligand": "guan", "count": 2, "binds": "by 2 of its 2 possible donor atoms", "distances_Å": {"Fe–N": [2.041, 2.042]}, "sum_of_those_bonds'_orders": 0.68, "ligand's_intrinsic_charge_e": -0.6}], "angles_degrees": {"N–Fe–N": [66, 126, 127, 142, 146]}, "centre's_charge_e": {"intrinsic": 1.21, "Bader": 1.28}, "centre's_intrinsic_spin_population": 3.67, "dipole_moment_D": 0.17, "highest_filled_level_eV": -4.84, "orbital_gap_eV": 4.59, "zero_point_energy_kJ_per_mol": 1520.7, "entropy_at_298_K_J_per_mol_K": 845, "strongest_harmonic_infrared_bands_[cm⁻¹,km/mol]": [[1520, 487], [1529, 506], [1577, 782], [3006, 267], [3117, 242]], "atoms_Å": "Fe 0.000 0.000 0.000; C 0.316 -3.565 -1.656; C -0.753 -2.508 -1.902; C -1.952 -2.735 -0.998; N -0.262 -1.166 -1.655; C 0.846 -0.662 -2.201; N 1.316 -1.011 -3.442; C 2.724 -1.119 -3.712; C 0.433 -1.409 -4.504; N 1.454 0.230 -1.415; C 2.196 1.366 -1.925; C 2.807 2.095 -0.742; C 1.302 2.297 -2.736; H -0.081 -4.569 -1.821; H 1.174 -3.426 -2.317; H 0.672 -3.502 -0.625; H -1.104 -2.618 -2.936; H -2.391 -3.720 -1.167; H -1.648 -2.669 0.051; H -2.714 -1.975 -1.174; H 2.936 -2.093 -4.167; H 3.082 -0.342 -4.399; H 3.282 -1.052 -2.781; H 0.767 -0.949 -5.439; H 0.407 -2.496 -4.654; H -0.575 -1.057 -4.294; H 3.020 1.047 -2.574; H 3.386 2.961 -1.069; H 2.019 2.441 -0.068; H 3.459 1.429 -0.175; H 1.865 3.153 -3.117; H 0.861 1.773 -3.587; H 0.488 2.672 -2.111; C -1.273 3.490 0.941; C -2.157 2.261 0.764; C -2.697 2.183 -0.653; N -1.435 1.033 1.033; C -0.797 0.785 2.179; N -1.201 1.259 3.406; C -2.583 1.502 3.710; C -0.251 1.730 4.378; N 0.284 0.025 2.019; C 0.798 -0.867 3.035; C 2.310 -0.732 3.118; C 0.401 -2.302 2.709; H -0.896 3.564 1.963; H -1.823 4.407 0.714; H -0.413 3.431 0.269; H -3.020 2.370 1.432; H -3.270 3.077 -0.906; H -1.873 2.088 -1.365; H -3.339 1.308 -0.771; H -2.796 1.149 4.724; H -3.214 0.948 3.019; H -2.851 2.566 3.662; H -0.440 2.786 4.607; H 0.757 1.645 3.978; H -0.306 1.168 5.317; H 0.367 -0.624 4.012; H 2.600 0.284 3.390; H 2.732 -1.422 3.852; H 2.753 -0.952 2.144; H 0.805 -2.588 1.734; H -0.685 -2.400 2.664; H 0.782 -3.000 3.458"}}, {"species": "Fe(guan)", "name": "(N,N'-diisopropyl-2-dimethylamidoguanidinato)iron", "formula": "C9H20FeN3", "spin": "sextet", "⟨S²⟩_in_ωB97M-V": 8.759, "spins_tried": ["doublet", "quartet", "sextet"], "electronic_energies_of_other_low_spins_over_this_one_kJ_per_mol": {"broken-symmetry quartet (a mixture of spins, with ⟨S²⟩ = 4.14 in ωB97M-V)": {"ωB97M-V": 5.1, "PBE0-D3(BJ)": 35.3, "r²SCAN-D4": 28.0, "ωB97M(2)": 19.2}}, "starts_relaxed": {"by the learned potential": 74, "by DFT, until clearly higher": 6}, "in_PBE0-D3(BJ)": {"bonds_to_the_centre": [{"ligand": "guan", "count": 1, "binds": "by 2 of its 2 possible donor atoms", "distances_Å": {"Fe–N": [2.045, 2.047]}, "sum_of_those_bonds'_orders": 0.71, "ligand's_intrinsic_charge_e": -0.66}], "angles_degrees": {"N–Fe–N": [66]}, "centre's_charge_e": {"intrinsic": 0.66, "Bader": 0.59}, "centre's_intrinsic_spin_population": 4.63, "dipole_moment_D": 4.57, "highest_filled_level_eV": -4.1, "orbital_gap_eV": 2.97, "zero_point_energy_kJ_per_mol": 760.6, "entropy_at_298_K_J_per_mol_K": 551, "strongest_harmonic_infrared_bands_[cm⁻¹,km/mol]": [[1498, 100], [1514, 383], [1583, 390], [3015, 140], [3123, 184]], "atoms_Å": "Fe 0.000 0.000 0.000; C 2.271 1.304 -2.882; C 2.068 1.947 -1.516; C 0.954 2.977 -1.565; N 1.733 0.971 -0.495; C 2.439 -0.140 -0.257; N 3.795 -0.237 -0.415; C 4.660 0.903 -0.274; C 4.411 -1.435 -0.927; N 1.681 -1.153 0.159; C 2.143 -2.204 1.042; C 1.602 -1.973 2.447; C 1.707 -3.560 0.511; H 2.507 2.059 -3.635; H 3.085 0.577 -2.865; H 1.361 0.784 -3.190; H 2.988 2.483 -1.253; H 1.178 3.759 -2.293; H 0.813 3.441 -0.587; H 0.010 2.504 -1.852; H 5.570 0.595 0.250; H 4.168 1.667 0.323; H 4.955 1.336 -1.238; H 4.963 -1.204 -1.846; H 3.648 -2.170 -1.165; H 5.116 -1.873 -0.212; H 3.236 -2.185 1.104; H 1.934 -1.009 2.836; H 0.509 -1.976 2.437; H 1.938 -2.756 3.132; H 0.618 -3.596 0.433; H 2.028 -4.365 1.175; H 2.115 -3.748 -0.484"}}, {"species": "guan", "name": "the neutral radical of the N,N'-diisopropyl-2-dimethylamidoguanidinato ligand", "formula": "C9H20N3", "smiles": "CC(C)[N]C(=NC(C)C)N(C)C", "spin": "doublet", "⟨S²⟩_in_ωB97M-V": 0.786}], "notes_on_the_results": {"doubts": ["In ωB97M-V the broken-symmetry quartet (a mixture of spins, with ⟨S²⟩ = 4.14 in ωB97M-V) of Fe(guan) is only 5 kJ/mol higher, which is too little to be sure of its spin."]}, "run_times": ["search over shapes, conformers and spins, with the learned potential OrbMol-v2, 3 runs (32 to 65 atoms): 212 to 4,335 s each on 4 vCPUs (AMD EPYC, Intel Xeon).", "PBE0-D3(BJ) relaxations and vibrations, in the DFT code (65 atoms): 8,484 s on 32 vCPUs (AMD EPYC).", "single points in four functionals, with PBE0's charges and bond orders, in the DFT code, 2 runs (65 atoms): 909 to 1,445 s each on 32 vCPUs (AMD EPYC).", "PBE0-D3(BJ) relaxations and vibrations, in the DFT code, 2 runs (32 to 33 atoms): 231 to 4,143 s each on 16 vCPUs (AMD EPYC, Intel Xeon).", "single points in four functionals, with PBE0's charges and bond orders, in the DFT code, 3 runs (32 to 33 atoms): 90 to 866 s each on 16 vCPUs (AMD EPYC).", "PBE0-D3(BJ) single points of the two unrelaxed fragments, in the DFT code (33 atoms): 77 s on 16 vCPUs (AMD EPYC)."]}